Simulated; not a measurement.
{"formula": "C11H15LaO10", "space_group": "P-1", "property": "refractive index and optical absorption", "method": {"name": "r²SCAN+rVV10 by independent particles, moved to HSE06's gap, without excitons, local fields, phonons or spin–orbit coupling", "program": "dft", "known_error": "In our tests on three crystals of molecules or rare-gas atoms the refractive index was 6 to 9% too high, partly because their relaxed cells are denser than the measured ones."}, "notes": ["The onsets rest on HSE06's gap, which is too narrow in such crystals, and leave out excitons, which lower a real edge and so take back much of that error, or reverse it. In our two tests, that gap lay 0.3 and 0.4 eV above the measured edge of absorption.", "Coordinates of k are in the reciprocal axes of the conventional cell.", "The remaining notes are on the crystal's structure and ground state.", "In a crystal of molecules, the gap in r²SCAN+rVV10 was typically 35 to 45% narrower than by G₀W₀ in our tests."], "structure": {"cell": {"a": 8.119, "b": 9.237, "c": 10.849, "alpha": 105.73, "beta": 99.37, "gamma": 110.51}, "sites": [["La", "2i", 0.1615, 0.2533, 0.0887], ["H", "2i", 0.0014, 0.7701, 0.2279], ["H", "2i", 0.0123, 0.7478, 0.526], ["H", "2i", 0.1624, 0.5962, 0.2715], ["H", "2i", 0.1873, 0.5607, 0.9941], ["H", "2i", 0.1637, 0.4664, 0.6908], ["H", "2i", 0.2098, 0.6754, 0.7224], ["H", "2i", 0.2395, 0.561, 0.5743], ["H", "2i", 0.3021, 0.0466, 0.323], ["H", "2i", 0.3234, 0.5038, 0.9359], ["H", "2i", 0.333, 0.5746, 0.3424], ["H", "2i", 0.3427, 0.2672, 0.7355], ["H", "2i", 0.4408, 0.8753, 0.2059], ["H", "2i", 0.4523, 0.3212, 0.4423], ["H", "2i", 0.4951, 0.846, 0.0539], ["H", "2i", 0.5244, 0.0476, 0.1546], ["C", "2i", 0.1081, 0.865, 0.528], ["C", "2i", 0.1053, 0.9931, 0.761], ["C", "2i", 0.1523, 0.8829, 0.413], ["C", "2i", 0.1759, 1.0048, 0.6435], ["C", "2i", 0.2448, 0.8735, 0.051], ["C", "2i", 0.2705, 0.0343, 0.4137], ["C", "2i", 0.2538, 0.5783, 0.6795], ["C", "2i", 0.2933, 0.1584, 0.6461], ["C", "2i", 0.3415, 0.1723, 0.5313], ["C", "2i", 0.4393, 0.9155, 0.1199], ["C", "2i", 0.4482, 0.6284, 0.7544], ["O", "2i", 0.0213, 0.8529, 0.766], ["O", "2i", 0.0739, 0.7473, 0.2958], ["O", "2i", 0.134, 0.7228, 0.9939], ["O", "2i", 0.1305, 0.1291, 0.8481], ["O", "2i", 0.19, 0.9865, 0.0523], ["O", "2i", 0.2262, 0.4693, 0.9786], ["O", "2i", 0.2169, 0.5171, 0.2708], ["O", "2i", 0.4216, 0.3087, 0.2925], ["O", "2i", 0.4544, 0.3235, 0.5358], ["O", "2i", 0.4859, 0.6131, 0.8671]], "relaxed_in": "r²SCAN+rVV10", "starting_structure": "a measured one from the Crystallography Open Database"}, "values": {"refractive_index_at_long_wavelengths": 1.68, "electronic_permittivity": 2.83, "refractive_index_at_589_nm": 1.72, "refractive_index_at_589_nm_by_polarisation": {"at 23° from a": 1.59, "at 34° from c": 1.76, "at 41° from b": 1.79}, "birefringence_at_long_wavelengths": 0.18, "birefringence_at_589_nm": 0.204, "abbe_number": 28, "onset_of_direct_absorption_at_1_per_μm_eV": 4.23, "onset_above_band_gap_eV": 0.21, "onset_of_direct_absorption_at_10_per_μm_eV": 4.27, "direct_absorption_at_589_nm_per_μm": 0, "efficiency_of_an_ideal_solar_cell_0.5_μm_thick_by_direct_absorption_percent": 0.0}, "ground_state": {"method": "r²SCAN+rVV10", "program": "dft", "energy_above_hull_meV_per_atom": 116, "magnetic_order": "none"}, "notes_on_the_results": {"notes": ["Every transition is moved up by 0.84 eV, which makes the least direct gap 4.02 eV, as in HSE06. That is also its band gap.", "The transition across r²SCAN+rVV10's least direct gap, at the zone-boundary point k = (0.5, −0.5, 0), is forbidden or nearly so: its Kane energy 2|p|²/m is under 0.01 eV. The first transition at that point whose mean Kane energy is 1 eV or more lies 0.89 eV higher.", "Some polarisation reaches 1 per μm at 4.06 eV, and each has done so by 4.97 eV. But they don't all reach it at once until 5.49 eV.", "Up to 11 eV, the mean ε₂, smoothed by 0.1 eV, has 6 peaks, of which the lowest in energy and the most prominent are 1.0 at 4.4 eV, 2.1 at 5.0 eV, 2.5 at 6.5 eV and 2.4 at 9.4 eV.", "Local fields, which are strong in a molecule or a molecular ion, would lower the index most along its bonds, and can halve the birefringence, though they hardly changed a carbonate's. r²SCAN+rVV10 misplaces the f levels of La, so the transitions from or to them are unreliable."]}, "run_times": {"this_property": ["HSE06 single point with band energies (74 atoms, 12 k-points, bands at 6 k-points): 62 s on 32 vCPUs (Intel Xeon).", "r²SCAN+rVV10 single point with independent-particle optics (74 atoms, 36 k-points, 328 bands, k·p interpolation between the k-points): 65 s on 16 vCPUs (AMD EPYC).", "r²SCAN+rVV10 single point with independent-particle optics (74 atoms, 36 k-points, 1 k-point for the optics, 126 empty bands): 77 s on 16 vCPUs (Intel Xeon).", "Together these used 71 vCPU-minutes."]}}